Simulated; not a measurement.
{"formula": "VMnFe4Si2", "space_group": "R-3m", "property": "magnetic moments under pressure", "method": {"name": "r²SCAN, from cells of slightly less and more volume with the shape and atoms relaxed, at 0 K", "program": "dft", "known_error": "In our tests of r²SCAN on three strongly magnetic metals, the net moment's fall with pressure was within 12% of the measured one in two of them, but three times too small in YFe₂, and in 29 crystals whose d ln m/d ln V was 1 or more, another meta-GGA found no magnetic order in half, and typically differed by a factor of two in the rest."}, "notes": ["The remaining notes are on the crystal's structure and ground state.", "r²SCAN puts the magnetic metals Cr, Fe and Co too low in energy beside many of their compounds, so one that has been made can seem unstable, most of all where that element is among its competing phases.", "r²SCAN can give a metal moments that are too large, or that the real one lacks, and can choose the wrong order."], "values": {"log_moment_slope_with_log_volume": 2.52, "hydrostatic_bulk_modulus_GPa": 243}, "structure": {"cell": {"a": 3.938, "c": 19.319}, "sites": [["V", "3a", 0, 0, 0], ["Mn", "3b", 0, 0, 0.5], ["Fe", "6c", 0, 0, 0.1216], ["Fe", "6c", 0, 0, 0.3731], ["Si", "6c", 0, 0, 0.2476]], "relaxed_in": "r²SCAN", "starting_structure": "a calculated one from the Materials Project"}, "ground_state": {"method": "r²SCAN", "program": "dft", "energy_above_hull_meV_per_atom": 41, "magnetic_order": "ferrimagnetic"}, "notes_on_the_results": {"notes": ["With 2% less and more volume (steps of 0.02 in ln V), and the shape and atoms relaxed, in the same magnetic order, the pressure changes by +5.11 and −4.61 GPa, which is a bulk modulus of 243 GPa. Each 1% of volume changes a by 0.33% and c by 0.35%.", "The integral of the spin density's size, which is 0.72 μB per atom, changes by −4.67% when squeezed and by +5.40% when stretched, so d ln m/d ln V is 2.52. The net moment doesn't change."]}, "run_times": {"this_property": ["r²SCAN relaxation in a fixed cell, 5 runs (8 atoms, 1,323 k-points, spin-polarised): from 15 s to 36 s (both of those: 3 steps) on 16 vCPUs, summing to 1.7 min."]}}